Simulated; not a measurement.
{"material": "amorphous SiO₂/largely crystalline HfO₂ with an oxide layer of 75% In and 25% Ti", "family": "dipole layers between amorphous silica and largely crystalline hafnia", "design": {"dopant": "In", "codopant": "Ti", "share": 25}, "added_cations_1e14_per_cm2": {"In": 5.44, "Ti": 1.81}, "method": "Learned potentials made this structure. NEP89 quenched the two films, and PET-MAD relaxed them, and then, with every mass set to 25 u, melted the middle of the stack at 5000 K, held it at 3200 K for 4.5 ps, cooled it to 1400 K in 9 ps and then to 100 K, and relaxed it. r²SCAN at 500 eV (PAW, Γ point, dipole correction) then relaxed it for up to 12 steps, towards 0.12 eV/Å. Atoms tagged 0 stayed where the potentials put them, and those tagged 2 moved as one body. The undoped stacks' and crystalline oxides' values were calculated beforehand in the DFT code, with the same PAW files. A threshold shift is the vacuum step of a blank, which is the same stack with a layer of HfO₂, less this stack's.", "check_against_measurements": "This method missed its check: for six elements, differences between mean shifts were 0.32 V off, where 0.25 was allowed and predicting no change gives 0.44. That supports a large change's direction, and not its size. The other quantities are unchecked. No measured shift was compared for In. Measured with Ti alone, in other stacks: about +0.25 V for 1 nm of its oxide (Maeng et al., Applied Physics Letters 96, 082905, 2010).", "limits": "There is no silicon channel, gate metal or fixed charge, and the layer was put at the interface by hand. The potentials have no explicit long-range electrostatics. PET-MAD's energies favour large dipoles more than r²SCAN's do, so it probably exaggerates differences between layers. The slab's free faces can set its gap. The melt's height is fixed by an assumed volume for each oxide, which the added thickness mostly repeats.", "note": "This is one small glass. Its step scatters from glass to glass by 0.6 to 1.2 V, depending on the layer, so only the mean of many is a prediction. A state's shares are as the DFT code divides it among the atoms, and another division would give other shares.", "zero_of_the_shifts": "The blank only adds HfO₂ to HfO₂, which should shift nothing, yet its vacuum step lies 0.26 ± 0.05 V from that of the stack with no layer, for an unknown cause. So the zero of these shifts is unsure by about that much, and those from the blank were mostly more negative than the measured ones. This layer's mean shift is negative from the blank and positive from the stack with no layer, so the calculation doesn't show which way it moves a threshold.", "threshold_shift_of_all_cells_V": {"mean": -0.043, "standard_error": 0.065, "cells": 127, "mean_from_the_stack_with_no_layer": 0.22}, "r2SCAN": {"vacuum_step_hafnia_less_silica_eV": -1.905, "slab_gap_eV": 3.422, "highest_filled_state_shares": {"O": 0.96, "Si": 0.03, "Hf": 0.0, "In": 0.01, "Ti": 0.0}, "lowest_empty_state_shares": {"O": 0.24, "Si": 0.0, "Hf": 0.07, "In": 0.02, "Ti": 0.67}, "threshold_shift_V": 0.244, "largest_force_left_eV_per_angstrom": 0.083, "dopants": {"In": {"effective_coordination_number": 4.35, "oxygen_bond_angstrom": 2.114, "share_of_its_oxygens_on_Si": 0.52, "share_of_its_oxygens_on_Hf": 0.61}, "Ti": {"effective_coordination_number": 4.2, "oxygen_bond_angstrom": 1.88, "share_of_its_oxygens_on_Si": 0.0, "share_of_its_oxygens_on_Hf": 0.89}}, "Si_O_Si_bridges": 40, "oxygens_on_one_Si": 16, "O_O_bonds": 0}, "structure_from_the_learned_potentials": {"cell_angstrom": [10.5, 10.5, 29.0], "elements": "O O O O O O Si O O O O Si O Si O O O O O O Si Si O O O Si O O Si Si O O Si O O O Si Si O O O Si O Si O Si O O O O O Si Si Si O O Si Si O Si O Si O Si O O O Si O O O Si O Hf Hf O O Hf O Hf Hf O O Hf O O Hf O O O O O Hf Hf Hf O O O O O O Hf O Hf O O O Hf O Hf O Hf Hf Hf O O Hf O O O O O O Hf O O O O O O O O Hf O O O Hf Hf O O Hf Hf O O O In O O In Ti O O O In Ti O O In In O O O O O In", "tags": "011100101001001010101011100101000010110010110100011001110010010011011101122211221122222221111111222122221222111221111121211112221121122121222111111111111111111111111", "positions_angstrom": [[5.513, 0.102, 5.604], [9.427, 0.851, 9.943], [10.147, 4.349, 14.961], [7.035, 4.87, 11.761], [1.048, 9.253, 6.367], [4.401, 6.578, 8.492], [4.373, 3.657, 9.772], [0.268, 1.223, 5.562], [5.729, 2.77, 13.444], [9.171, 1.807, 7.548], [7.974, 6.078, 5.434], [6.533, 2.67, 14.862], [6.774, 4.021, 6.413], [9.333, 6.546, 8.176], [7.311, 1.834, 11.63], [2.059, 8.61, 8.681], [1.108, 7.624, 10.914], [5.366, 3.629, 8.494], [9.506, 6.512, 9.789], [2.837, 3.448, 9.054], [5.09, 7.682, 9.434], [8.251, 4.642, 6.213], [2.987, 8.236, 13.008], [8.585, 9.969, 11.863], [5.156, 6.544, 12.753], [6.03, 10.327, 8.618], [4.247, 4.987, 6.45], [6.714, 0.067, 10.03], [10.263, 1.562, 8.701], [2.308, 8.555, 10.266], [8.074, 7.434, 7.621], [4.642, 2.486, 6.195], [9.298, 1.867, 5.928], [9.106, 3.44, 5.491], [0.132, 8.911, 13.69], [2.879, 0.58, 6.102], [5.701, 1.906, 12.049], [1.25, 4.494, 14.758], [4.71, 0.629, 8.077], [7.489, 8.835, 5.507], [1.17, 0.898, 13.086], [4.408, 0.924, 6.487], [10.045, 6.043, 12.394], [0.923, 2.484, 12.669], [7.22, 0.104, 7.564], [4.255, 7.511, 13.678], [5.75, 8.758, 8.38], [9.016, 5.047, 7.602], [2.831, 7.26, 6.546], [1.161, 5.078, 10.444], [1.979, 9.974, 11.001], [1.318, 0.357, 6.483], [1.547, 7.996, 7.273], [1.508, 3.567, 9.991], [1.768, 3.414, 13.708], [4.555, 4.992, 10.689], [7.268, 7.373, 6.188], [4.265, 6.544, 6.87], [6.183, 7.006, 10.397], [5.257, 3.793, 6.882], [1.049, 0.831, 8.02], [5.784, 5.799, 11.451], [5.643, 7.14, 6.228], [7.098, 10.354, 5.952], [4.823, 2.496, 10.808], [3.904, 8.29, 10.392], [0.276, 7.023, 7.556], [8.018, 0.587, 10.856], [5.96, 8.733, 16.524], [0.239, 3.012, 9.189], [8.124, 0.929, 5.29], [0.176, 6.27, 10.911], [7.272, 1.207, 15.022], [0.451, 1.906, 23.279], [0.452, 7.161, 23.277], [5.704, 3.059, 23.701], [2.266, 10.02, 20.023], [2.388, 6.767, 16.242], [9.205, 8.31, 23.702], [9.202, 9.746, 22.173], [0.461, 5.646, 19.509], [5.833, 4.699, 20.037], [2.196, 8.308, 23.703], [7.451, 7.162, 23.282], [7.451, 0.656, 21.693], [3.951, 0.656, 21.69], [2.202, 4.495, 22.18], [5.702, 8.31, 23.71], [9.202, 5.868, 23.651], [8.1, 2.671, 17.268], [0.758, 8.112, 16.044], [10.422, 10.168, 17.771], [8.626, 0.827, 16.445], [6.225, 8.954, 18.453], [9.647, 8.258, 17.492], [9.382, 1.918, 19.543], [7.455, 3.383, 21.886], [3.951, 5.908, 21.695], [0.454, 5.899, 21.698], [7.914, 7.796, 18.631], [0.453, 3.373, 21.888], [3.951, 7.159, 23.282], [5.698, 0.618, 23.647], [2.2, 9.744, 22.172], [4.186, 3.994, 18.285], [0.451, 8.623, 21.879], [2.204, 5.866, 23.652], [5.703, 4.499, 22.176], [5.137, 8.838, 14.199], [3.871, 0.639, 19.537], [9.313, 6.502, 16.381], [5.701, 9.747, 22.178], [9.205, 4.497, 22.179], [7.334, 6.063, 19.564], [2.563, 6.167, 18.168], [8.69, 9.294, 15.856], [0.41, 0.514, 19.5], [5.506, 9.888, 20.088], [2.199, 3.055, 23.708], [0.208, 7.445, 18.938], [3.952, 3.382, 21.891], [10.34, 1.34, 15.689], [2.193, 4.653, 20.092], [4.013, 5.647, 19.491], [7.666, 3.896, 14.854], [9.2, 0.616, 23.646], [3.952, 8.63, 21.893], [0.451, 0.649, 21.694], [4.563, 0.045, 17.755], [2.157, 1.756, 18.877], [7.45, 5.909, 21.698], [7.301, 5.032, 17.825], [10.063, 7.152, 14.39], [9.202, 3.058, 23.706], [5.7, 5.868, 23.65], [3.926, 6.679, 15.034], [7.452, 1.912, 23.275], [8.973, 4.446, 16.623], [7.451, 8.63, 21.891], [2.2, 0.614, 23.644], [3.95, 1.908, 23.276], [6.123, 3.335, 18.012], [9.897, 2.904, 12.482], [0.135, 4.372, 17.914], [1.361, 6.096, 14.442], [7.091, 8.51, 14.735], [1.76, 2.62, 11.275], [9.101, 5.102, 20.045], [3.24, 10.296, 12.839], [7.874, 0.995, 19.748], [2.196, 4.493, 16.074], [3.224, 8.487, 16.902], [9.174, 10.008, 20.145], [2.153, 3.55, 17.896], [4.26, 9.604, 16.133], [5.578, 2.87, 16.16], [6.145, 1.92, 19.41], [0.091, 9.922, 11.908], [8.582, 4.432, 12.977], [3.002, 10.465, 15.003], [8.153, 7.026, 13.92], [7.583, 0.017, 18.16], [5.041, 0.486, 12.368], [5.436, 7.123, 19.182], [0.926, 10.199, 15.215]]}, "structure_after_r2SCAN": {"cell_angstrom": [10.5, 10.5, 29.0], "elements": "O O O O O O Si O O O O Si O Si O O O O O O Si Si O O O Si O O Si Si O O Si O O O Si Si O O O Si O Si O Si O O O O O Si Si Si O O Si Si O Si O Si O Si O O O Si O O O Si O Hf Hf O O Hf O Hf Hf O O Hf O O Hf O O O O O Hf Hf Hf O O O O O O Hf O Hf O O O Hf O Hf O Hf Hf Hf O O Hf O O O O O O Hf O O O O O O O O Hf O O O Hf Hf O O Hf Hf O O O In O O In Ti O O O In Ti O O In In O O O O O In", "tags": "011100101001001010101011100101000010110010110100011001110010010011011101122211221122222221111111222122221222111221111121211112221121122121222111111111111111111111111", "positions_angstrom": [[5.513, 0.102, 5.604], [9.435, 0.842, 9.943], [10.236, 4.47, 14.898], [7.036, 4.857, 11.708], [1.048, 9.253, 6.367], [4.401, 6.578, 8.492], [4.367, 3.655, 9.762], [0.268, 1.223, 5.562], [5.754, 2.844, 13.406], [9.171, 1.807, 7.548], [7.974, 6.078, 5.434], [6.569, 2.711, 14.809], [6.774, 4.021, 6.413], [9.333, 6.546, 8.176], [7.323, 1.845, 11.608], [2.059, 8.61, 8.681], [1.142, 7.627, 10.906], [5.366, 3.629, 8.494], [9.516, 6.526, 9.787], [2.837, 3.448, 9.054], [5.095, 7.684, 9.426], [8.251, 4.642, 6.213], [3.031, 8.274, 13.019], [8.585, 9.968, 11.863], [5.181, 6.544, 12.72], [6.03, 10.327, 8.618], [4.247, 4.987, 6.45], [6.717, 0.056, 10.031], [10.263, 1.562, 8.701], [2.327, 8.567, 10.259], [8.074, 7.434, 7.621], [4.642, 2.486, 6.195], [9.298, 1.867, 5.928], [9.106, 3.44, 5.491], [0.144, 8.881, 13.666], [2.879, 0.58, 6.102], [5.72, 1.939, 12.035], [1.352, 4.526, 14.696], [4.71, 0.629, 8.077], [7.489, 8.835, 5.507], [1.161, 0.899, 13.072], [4.408, 0.924, 6.487], [10.114, 6.046, 12.368], [0.915, 2.489, 12.662], [7.22, 0.104, 7.564], [4.318, 7.545, 13.637], [5.75, 8.758, 8.38], [9.016, 5.047, 7.602], [2.831, 7.26, 6.546], [1.185, 5.089, 10.397], [1.991, 9.984, 10.991], [1.318, 0.357, 6.483], [1.547, 7.996, 7.273], [1.504, 3.566, 9.976], [1.817, 3.394, 13.684], [4.54, 4.996, 10.677], [7.268, 7.373, 6.188], [4.265, 6.544, 6.87], [6.195, 6.998, 10.369], [5.257, 3.793, 6.882], [1.049, 0.831, 8.02], [5.788, 5.79, 11.412], [5.643, 7.14, 6.228], [7.098, 10.354, 5.952], [4.828, 2.5, 10.796], [3.922, 8.306, 10.389], [0.276, 7.023, 7.556], [8.02, 0.584, 10.853], [5.983, 8.607, 16.478], [0.23, 3.016, 9.182], [8.124, 0.929, 5.29], [0.213, 6.281, 10.878], [7.272, 1.234, 14.94], [0.57, 1.896, 23.193], [0.57, 7.151, 23.191], [5.823, 3.05, 23.614], [2.394, 10.008, 19.943], [2.48, 6.798, 16.196], [9.324, 8.301, 23.616], [9.321, 9.736, 22.087], [0.574, 5.636, 19.425], [5.947, 4.67, 19.953], [2.315, 8.299, 23.617], [7.57, 7.153, 23.196], [7.57, 0.647, 21.606], [4.069, 0.647, 21.604], [2.32, 4.485, 22.094], [5.82, 8.3, 23.623], [9.32, 5.859, 23.564], [8.175, 2.634, 17.216], [0.819, 8.077, 15.996], [10.583, 10.154, 17.65], [8.626, 0.806, 16.31], [6.307, 8.909, 18.38], [9.713, 8.266, 17.465], [9.513, 1.882, 19.449], [7.574, 3.373, 21.799], [4.07, 5.898, 21.609], [0.573, 5.89, 21.611], [8.001, 7.778, 18.592], [0.572, 3.364, 21.802], [4.069, 7.149, 23.195], [5.817, 0.609, 23.561], [2.319, 9.734, 22.086], [4.279, 3.978, 18.228], [0.57, 8.614, 21.793], [2.323, 5.857, 23.565], [5.822, 4.49, 22.09], [5.241, 8.846, 14.135], [3.998, 0.633, 19.448], [9.384, 6.501, 16.381], [5.82, 9.738, 22.092], [9.324, 4.488, 22.093], [7.446, 6.037, 19.49], [2.666, 6.179, 18.121], [8.705, 9.24, 15.807], [0.55, 0.48, 19.398], [5.594, 9.86, 20.008], [2.318, 3.046, 23.622], [0.294, 7.437, 18.883], [4.07, 3.372, 21.805], [10.329, 1.325, 15.568], [2.301, 4.625, 20.011], [4.118, 5.632, 19.418], [7.741, 3.897, 14.83], [9.319, 0.606, 23.56], [4.071, 8.621, 21.806], [0.57, 0.64, 21.608], [4.682, 0.032, 17.668], [2.265, 1.733, 18.783], [7.569, 5.899, 21.612], [7.412, 5.018, 17.759], [10.154, 7.095, 14.366], [9.32, 3.048, 23.619], [5.818, 5.858, 23.564], [4.036, 6.742, 15.026], [7.57, 1.903, 23.189], [9.057, 4.428, 16.564], [7.569, 8.621, 21.805], [2.319, 0.604, 23.558], [4.069, 1.899, 23.19], [6.227, 3.33, 17.957], [9.902, 2.953, 12.509], [0.232, 4.358, 17.835], [1.503, 6.121, 14.362], [7.141, 8.319, 14.729], [1.741, 2.622, 11.262], [9.218, 5.081, 19.963], [3.25, 10.336, 12.799], [8.002, 0.968, 19.647], [2.288, 4.52, 16.018], [3.239, 8.539, 16.875], [9.311, 9.977, 20.041], [2.258, 3.538, 17.817], [4.326, 9.584, 16.063], [5.632, 2.909, 16.118], [6.246, 1.878, 19.323], [0.093, 9.926, 11.9], [8.591, 4.525, 12.948], [3.049, 10.456, 14.965], [8.224, 6.823, 13.936], [7.703, -0.044, 18.08], [5.061, 0.528, 12.393], [5.542, 7.097, 19.125], [0.971, 10.175, 15.205]]}, "run_times": ["melt and quench of 2 cells with the learned potential PET-MAD, 64 runs (165 atoms): 2,012 to 5,506 s each on 4 vCPUs (AMD EPYC, Intel Xeon).", "r²SCAN relaxation, 127 runs (165 atoms): 102 to 1,129 s each on 16 vCPUs (AMD EPYC, Intel Xeon).", "HSE06 single point, 4 runs (165 atoms): 474 to 1,427 s each on 16 vCPUs (AMD EPYC, Intel Xeon)."]}